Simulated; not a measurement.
{"series": "Wurtzites with 4 Zn on cation sites and 4 Si on cation sites, in a cell of 48 formula units, stress-free", "what_changes": "the host", "about": "These values are gathered from the members' own records, and the series may have further members that aren't given here. A pair of members is compared in the methods that have both. The methods disagree on it if two put it in opposite orders, each by more than any stated margin, and it's otherwise too close to tell if one is within that margin. Signs are counted likewise. A percentage is null where the mean size is within the margin. Agreement between methods doesn't show that they're right.", "quantities": [{"quantity": "the rock salt phase's energy over the wurtzite phase's, in meV per formula unit", "methods_and_checks": ["DFT, from structures that the learned potential PET-MAD proposed. Each semilocal functional has its own relaxations, and any other method is a single point on those of r²SCAN+rVV10. Rock salt's cations are always quasi-random. The nearest checks against measurements follow, for r²SCAN+rVV10. The dopant's share past which rock salt is lower than wurtzite, against where it first appears in films: 33% off on 4 values (mark 25%). This missed our marks. It's 49% against 35 to 40% in AlScN, 37% against 58% in ZnMgO, and 19% against 30% in AlCrN."], "members": [{"member": "AlN", "r²SCAN+rVV10": 380.6, "r²SCAN": 423.1, "PBEsol": 286.3, "LDA": 275.4, "HSE06": 371.9}, {"member": "GaN", "r²SCAN+rVV10": 842.2, "r²SCAN": 895.8, "PBEsol": 798.7, "LDA": 817.1, "HSE06": 894.7}, {"member": "Al0.75Sc0.25N", "r²SCAN+rVV10": 251.4, "r²SCAN": 296.8, "PBEsol": 166.6, "LDA": 147.8, "HSE06": 259.5}, {"member": "Al0.67Sc0.33N", "r²SCAN+rVV10": 182.3, "r²SCAN": 228.2, "PBEsol": 108.3, "LDA": 87.2, "HSE06": 195.1}], "agreement": {"margin": 2.0, "all methods": {"on_each_member's_sign": {"agree": 4, "disagree": 0}, "on_each_pair's_order": {"agree": 6, "disagree": 0}}, "r²SCAN against r²SCAN+rVV10": {"on_each_member's_sign": {"agree": 4, "disagree": 0}, "on_each_pair's_order": {"agree": 6, "disagree": 0}, "mean_difference": 46.8, "mean_absolute_difference_as_percent_of_the_mean_size": 11.3, "mean_absolute_difference_in_changes_between_members_as_percent_of_their_mean_size": 1.6}, "PBEsol against r²SCAN+rVV10": {"on_each_member's_sign": {"agree": 4, "disagree": 0}, "on_each_pair's_order": {"agree": 6, "disagree": 0}, "mean_difference": -74.2, "mean_absolute_difference_as_percent_of_the_mean_size": 17.9, "mean_absolute_difference_in_changes_between_members_as_percent_of_their_mean_size": 7.7}, "LDA against r²SCAN+rVV10": {"on_each_member's_sign": {"agree": 4, "disagree": 0}, "on_each_pair's_order": {"agree": 6, "disagree": 0}, "mean_difference": -82.3, "mean_absolute_difference_as_percent_of_the_mean_size": 19.9, "mean_absolute_difference_in_changes_between_members_as_percent_of_their_mean_size": 11.8}, "HSE06 against r²SCAN+rVV10": {"on_each_member's_sign": {"agree": 4, "disagree": 0}, "on_each_pair's_order": {"agree": 6, "disagree": 0}, "mean_difference": 16.2, "mean_absolute_difference_as_percent_of_the_mean_size": 5.0, "mean_absolute_difference_in_changes_between_members_as_percent_of_their_mean_size": 8.9}}}, {"quantity": "the wurtzite phase's gap, in eV", "methods_and_checks": ["DFT, from structures that the learned potential PET-MAD proposed. Each semilocal functional has its own relaxations, and any other method is a single point on those of r²SCAN+rVV10. The gap counts a defect's level. The nearest checks against measurements follow. The HSE06 gap, against AlScN, AlBN, AlYN and ZnMgO films: 12% off on 13 values (mark 10%); the changes are 39% off; 7 of 8 go the right way. This missed our marks."], "members": [{"member": "AlN", "r²SCAN+rVV10": 3.85, "r²SCAN": 3.86, "PBEsol": 3.2, "LDA": 3.44, "HSE06": 4.69}, {"member": "GaN", "r²SCAN+rVV10": 1.99, "r²SCAN": 2.0, "PBEsol": 1.53, "LDA": 1.75, "HSE06": 2.92}, {"member": "Al0.75Sc0.25N", "r²SCAN+rVV10": 2.82, "r²SCAN": 2.84, "PBEsol": 2.46, "LDA": 2.42, "HSE06": 3.78}, {"member": "Al0.67Sc0.33N", "r²SCAN+rVV10": 2.77, "r²SCAN": 2.79, "PBEsol": 2.4, "LDA": 2.36, "HSE06": 3.72}], "agreement": {"margin": 0.03, "all methods": {"on_each_member's_sign": {"agree": 4, "disagree": 0}, "on_each_pair's_order": {"agree": 6, "disagree": 0}}, "r²SCAN against r²SCAN+rVV10": {"on_each_member's_sign": {"agree": 4, "disagree": 0}, "on_each_pair's_order": {"agree": 6, "disagree": 0}, "mean_difference": 0.015, "mean_absolute_difference_as_percent_of_the_mean_size": 0.5, "mean_absolute_difference_in_changes_between_members_as_percent_of_their_mean_size": 0.7}, "PBEsol against r²SCAN+rVV10": {"on_each_member's_sign": {"agree": 4, "disagree": 0}, "on_each_pair's_order": {"agree": 6, "disagree": 0}, "mean_difference": -0.46, "mean_absolute_difference_as_percent_of_the_mean_size": 16.1, "mean_absolute_difference_in_changes_between_members_as_percent_of_their_mean_size": 17.1}, "LDA against r²SCAN+rVV10": {"on_each_member's_sign": {"agree": 4, "disagree": 0}, "on_each_pair's_order": {"agree": 6, "disagree": 0}, "mean_difference": -0.365, "mean_absolute_difference_as_percent_of_the_mean_size": 12.8, "mean_absolute_difference_in_changes_between_members_as_percent_of_their_mean_size": 9.2}, "HSE06 against r²SCAN+rVV10": {"on_each_member's_sign": {"agree": 4, "disagree": 0}, "on_each_pair's_order": {"agree": 6, "disagree": 0}, "mean_difference": 0.92, "mean_absolute_difference_as_percent_of_the_mean_size": 32.2, "mean_absolute_difference_in_changes_between_members_as_percent_of_their_mean_size": 6.7}}}, {"quantity": "the barrier to uniform reversal by the layered hexagonal structure, in meV per formula unit", "methods_and_checks": ["DFT, from structures that the learned potential PET-MAD proposed. Each semilocal functional has its own relaxations, and any other method is a single point on those of r²SCAN+rVV10. A barrier is its top over the starting state, so it leaves out the larger climb from any lower structure on the way. Barriers have no measured values. The nearest checks against measurements follow, for r²SCAN+rVV10. The steepest slope of a uniform reversal's energy against its polarisation, in stress-free cells, against alloy films' coercive fields: 4.0 times as large on 9 values (mark 50%). This missed our marks. In clamped AlScN it's 6 times. Films switch by nuclei and moving walls. That slope's relative changes, against those of coercive fields: the changes are 39% off; 12 of 14 go the right way. This met our marks."], "members": [{"member": "AlN", "r²SCAN+rVV10": 258.6, "r²SCAN": 268.1, "PBEsol": 222.3, "LDA": 222.2, "HSE06": 254.9}, {"member": "GaN", "r²SCAN+rVV10": 461.7, "r²SCAN": 468.3, "PBEsol": 433.4, "LDA": 449.9, "HSE06": 462.9}, {"member": "Al0.75Sc0.25N", "r²SCAN+rVV10": 154.7, "r²SCAN": 164.9, "PBEsol": 117.7, "LDA": 112.0, "HSE06": 153.3}, {"member": "Al0.67Sc0.33N", "r²SCAN+rVV10": 116.0, "r²SCAN": 126.3, "PBEsol": 82.5, "LDA": 75.2, "HSE06": 115.0}], "agreement": {"margin": 2.0, "all methods": {"on_each_member's_sign": {"agree": 4, "disagree": 0}, "on_each_pair's_order": {"agree": 6, "disagree": 0}}, "r²SCAN against r²SCAN+rVV10": {"on_each_member's_sign": {"agree": 4, "disagree": 0}, "on_each_pair's_order": {"agree": 6, "disagree": 0}, "mean_difference": 9.15, "mean_absolute_difference_as_percent_of_the_mean_size": 3.7, "mean_absolute_difference_in_changes_between_members_as_percent_of_their_mean_size": 1.0}, "PBEsol against r²SCAN+rVV10": {"on_each_member's_sign": {"agree": 4, "disagree": 0}, "on_each_pair's_order": {"agree": 6, "disagree": 0}, "mean_difference": -33.8, "mean_absolute_difference_as_percent_of_the_mean_size": 13.6, "mean_absolute_difference_in_changes_between_members_as_percent_of_their_mean_size": 2.5}, "LDA against r²SCAN+rVV10": {"on_each_member's_sign": {"agree": 4, "disagree": 0}, "on_each_pair's_order": {"agree": 6, "disagree": 0}, "mean_difference": -32.9, "mean_absolute_difference_as_percent_of_the_mean_size": 13.3, "mean_absolute_difference_in_changes_between_members_as_percent_of_their_mean_size": 8.5}, "HSE06 against r²SCAN+rVV10": {"on_each_member's_sign": {"agree": 4, "disagree": 0}, "on_each_pair's_order": {"agree": 6, "disagree": 0}, "mean_difference": -1.23, "mean_absolute_difference_as_percent_of_the_mean_size": 0.7, "mean_absolute_difference_in_changes_between_members_as_percent_of_their_mean_size": 1.3}}}, {"quantity": "the barrier on the lowest free path found, in meV per formula unit", "methods_and_checks": ["DFT, from structures that the learned potential PET-MAD proposed. Each semilocal functional has its own relaxations, and any other method is a single point on those of r²SCAN+rVV10. A barrier is its top over the starting state, so it leaves out the larger climb from any lower structure on the way. On a free path the rows of atoms needn't reverse in step, so its barrier depends on the cell's size. The main method is r²SCAN+rVV10. The other methods have only the saddle that is highest in the main one. Barriers have no measured values. The nearest checks against measurements follow, for r²SCAN+rVV10. The steepest slope of a uniform reversal's energy against its polarisation, in stress-free cells, against alloy films' coercive fields: 4.0 times as large on 9 values (mark 50%). This missed our marks. In clamped AlScN it's 6 times. Films switch by nuclei and moving walls. That slope's relative changes, against those of coercive fields: the changes are 39% off; 12 of 14 go the right way. This met our marks."], "members": [{"member": "AlN", "r²SCAN+rVV10": 90.2, "r²SCAN": 86.5, "PBEsol": 86.8, "LDA": 90.5, "HSE06": 86.6}, {"member": "GaN", "r²SCAN+rVV10": 108.4, "r²SCAN": 102.2, "PBEsol": 102.0, "LDA": 109.5, "HSE06": 98.3}, {"member": "Al0.75Sc0.25N", "r²SCAN+rVV10": 69.1, "r²SCAN": 67.5, "PBEsol": 64.7, "LDA": 66.6, "HSE06": 67.1}, {"member": "Al0.67Sc0.33N", "r²SCAN+rVV10": 63.0, "r²SCAN": 60.5, "PBEsol": 58.7, "LDA": 57.2, "HSE06": 59.4}], "agreement": {"margin": 2.0, "all methods": {"on_each_member's_sign": {"agree": 4, "disagree": 0}, "on_each_pair's_order": {"agree": 6, "disagree": 0}}, "r²SCAN against r²SCAN+rVV10": {"on_each_member's_sign": {"agree": 4, "disagree": 0}, "on_each_pair's_order": {"agree": 6, "disagree": 0}, "mean_difference": -3.5, "mean_absolute_difference_as_percent_of_the_mean_size": 4.2, "mean_absolute_difference_in_changes_between_members_as_percent_of_their_mean_size": 9.5}, "PBEsol against r²SCAN+rVV10": {"on_each_member's_sign": {"agree": 4, "disagree": 0}, "on_each_pair's_order": {"agree": 6, "disagree": 0}, "mean_difference": -4.62, "mean_absolute_difference_as_percent_of_the_mean_size": 5.6, "mean_absolute_difference_in_changes_between_members_as_percent_of_their_mean_size": 5.8}, "LDA against r²SCAN+rVV10": {"on_each_member's_sign": {"agree": 4, "disagree": 0}, "on_each_pair's_order": {"agree": 6, "disagree": 0}, "mean_difference": -1.73, "mean_absolute_difference_as_percent_of_the_mean_size": 2.9, "mean_absolute_difference_in_changes_between_members_as_percent_of_their_mean_size": 14.9}, "HSE06 against r²SCAN+rVV10": {"on_each_member's_sign": {"agree": 4, "disagree": 0}, "on_each_pair's_order": {"agree": 6, "disagree": 0}, "mean_difference": -4.83, "mean_absolute_difference_as_percent_of_the_mean_size": 5.8, "mean_absolute_difference_in_changes_between_members_as_percent_of_their_mean_size": 15.4}}}, {"quantity": "the polarisation that reverses by the layered hexagonal structure, in μC/cm²", "methods_and_checks": ["DFT, from structures that the learned potential PET-MAD proposed. Each semilocal functional has its own relaxations, and any other method is a single point on those of r²SCAN+rVV10. The nearest checks against measurements follow, for r²SCAN+rVV10. The polarisation, against the remanent one of AlScN, AlBN, AlYN, AlGdN, GaScN and ZnMgO films: 7% off on 15 values (mark 10%); the changes are 37% off; 6 of 6 go the right way. This met our marks."], "members": [{"member": "AlN", "r²SCAN+rVV10": 136.5, "r²SCAN": 136.2, "PBEsol": 135.5, "LDA": 137.7}, {"member": "GaN", "r²SCAN+rVV10": 135.7, "r²SCAN": 135.0, "PBEsol": 135.3, "LDA": 138.1}, {"member": "Al0.75Sc0.25N", "r²SCAN+rVV10": 117.6, "r²SCAN": 117.8, "PBEsol": 116.6, "LDA": 117.7}, {"member": "Al0.67Sc0.33N", "r²SCAN+rVV10": 112.7, "r²SCAN": 113.4, "PBEsol": 111.2, "LDA": 111.5}], "agreement": {"margin": 0.3, "all methods": {"on_each_member's_sign": {"agree": 4, "disagree": 0}, "on_each_pair's_order": {"agree": 5, "disagree": 1}}, "r²SCAN against r²SCAN+rVV10": {"on_each_member's_sign": {"agree": 4, "disagree": 0}, "on_each_pair's_order": {"agree": 6, "disagree": 0}, "mean_difference": -0.025, "mean_absolute_difference_as_percent_of_the_mean_size": 0.4, "mean_absolute_difference_in_changes_between_members_as_percent_of_their_mean_size": 5.3}, "PBEsol against r²SCAN+rVV10": {"on_each_member's_sign": {"agree": 4, "disagree": 0}, "on_each_pair's_order": {"agree": 5, "disagree": 0, "too_close_to_tell": 1}, "mean_difference": -0.975, "mean_absolute_difference_as_percent_of_the_mean_size": 0.8, "mean_absolute_difference_in_changes_between_members_as_percent_of_their_mean_size": 3.7}, "LDA against r²SCAN+rVV10": {"on_each_member's_sign": {"agree": 4, "disagree": 0}, "on_each_pair's_order": {"agree": 5, "disagree": 1}, "mean_difference": 0.625, "mean_absolute_difference_as_percent_of_the_mean_size": 1.0, "mean_absolute_difference_in_changes_between_members_as_percent_of_their_mean_size": 13.3}}}]}